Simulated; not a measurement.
{"formula": "CrN", "space_group": "Cmcm", "property": "surface energy and band edges", "of": {"face": "(1 1 1)", "termination": "half a plane of Cr, with N at 0.91 Å beneath it as cut"}, "method": {"name": "r²SCAN on a slab, with HSE06 for the band edges that are marked so", "program": "dft", "known_error": "Magnets with a gap are untested, and on ten faces of other crystals ionisation energies were on average 0.8 eV too low in r²SCAN and 0.4 eV off in HSE06, and up to 1.7 and 1.1 too low."}, "notes": ["The slab was started in the crystal's magnetic order, and no other was tried at the face.", "The band edges are the crystal's own, and leave out the face's states in the gap.", "The moments are sizes, for each element's outermost atoms, however deep those lie. Each is within a sphere whose radius is about 0.4 of its atom's shortest bond, so a change in that bond at the face changes the value by that alone.", "The cut leaves half of one plane on each side, and a face that ends in a whole plane can have very different values.", "The slab's atoms weren't shaken in DFT, so any distortion that orders the orbitals at the face may have been missed. In our tests with a U on six faces whose ions have a choice of orbitals, shaking lowered two surface energies, by 12 and 23%.", "The slab is bare and stoichiometric. A learned potential (PET-OMat) chose its cut and starting positions, from which r²SCAN relaxed it, with its middle held. A reconstruction may have been missed.", "The remaining notes are on the crystal's structure and ground state.", "The crystal's structure is within 0.1 Å of space group P6_3/mmc.", "r²SCAN can choose the wrong magnetic order, or give one to a crystal that really has none."], "caution": "Some of these results are doubtful; see the notes after them.", "values": {"surface_energy_J_per_m2": 2.86, "ionisation_energy_eV": 4.73, "electron_affinity_eV": 3.49, "ionisation_energy_hse06_eV": 4.93, "electron_affinity_hse06_eV": 2.47, "gap_at_face_eV": 0.34, "filled_surface_states_above_valence_top_eV": 0.42, "empty_surface_states_below_conduction_bottom_eV": 0.49, "tensile_surface_stress_averaged_over_directions_N_per_m": 0.5, "outer_atoms_move_out_from_slab_middle_A": {"Cr": -0.23}, "moment_within_spheres_of_topmost_atoms_μB": {"Cr": 2.04}, "their_moment_within_spheres_in_the_crystal_μB": {"Cr": 2.19}}, "structure": {"cell": {"a": 2.844, "b": 4.992, "c": 4.983}, "sites": [["Cr", "4a", 0, 0, 0], ["N", "4c", 0, 0.3297, 0.25]], "relaxed_in": "r²SCAN", "starting_structure": "a calculated one from the Open Quantum Materials Database", "slab": {"atoms": 128, "thickness_A": 17.9, "surface_cell": {"a": 5.69, "b": 11.15, "gamma": 90.0}}}, "ground_state": {"method": "r²SCAN", "program": "dft", "energy_above_hull_meV_per_atom": 22, "magnetic_order": "antiferromagnetic"}, "notes_on_the_results": {"notes": ["Relaxed in a learned potential, the crystal itself gains a little by distorting, which may have lowered this surface energy by up to 0.18 J/m².", "HSE06 changes the step in potential across the face by 0.6 eV, far more than usual, so its band edges are less sure.", "The cut breaks 31.5 Cr–N (2.07 to 2.08 Å) and 6.3 Cr–Cr (2.49 Å) bonds per nm², besides 25.2 Cr–Cr (2.82 to 2.93 Å) contacts, for the two new faces together.", "Another cut of this face, which the learned potential puts about as low or lower, wasn't calculated to the end or failed a check.", "The remaining notes are on the crystal's structure and ground state.", "The crystal's relaxation began in space group Pnma with 8 atoms in the primitive cell, and ended within 0.03 Å of the higher symmetry of space group Cmcm.", "The crystal lies 22 meV per atom above another structure of this formula, a measured one (COD 9016422) in space group Fm-3m.", "In its magnetic order, a distortion shifts atoms by up to 0.06 Å, which is averaged out in the structure that is given.", "Without a U, the gap in r²SCAN of a compound with moments on an open d shell can be several times too narrow."]}, "run_times": {"this_property": ["The learned potential PET-OMat, first guess at the structure, which DFT may not use (16 atoms): 9 s on 4 vCPUs (AMD EPYC).", "The learned potential PET-OMat, screening and relaxations of candidate slabs, 4 runs: from 65 s (at most 96 atoms, 1 face) to 6.5 min (at most 200 atoms, 5 faces) on 16 vCPUs (AMD EPYC), summing to 15 min.", "r²SCAN relaxation in a fixed cell, 6 runs (spin-polarised, cell with vacuum): from 29 s (48 atoms, 12 k-points, 7 steps) to 4.0 min (96 atoms, 16 k-points, 7 steps) on 16 vCPUs (AMD EPYC), summing to 9.0 min.", "r²SCAN single point, 13 runs (spin-polarised): from 11 s (16 atoms, 240 k-points) to 13 min (128 atoms, 50 k-points, cell with vacuum) on 16 vCPUs (AMD EPYC), summing to 26 min.", "r²SCAN single point, 3 runs (16 atoms, spin-polarised): from 15 s (88 k-points) to 22 s (200 k-points) on 4 vCPUs (AMD EPYC), summing to 57 s.", "r²SCAN single point with band energies, 3 runs (spin-polarised, cell with vacuum): from 1.7 min (80 atoms, 30 k-points, bands at 28 k-points) to 4.3 min (128 atoms, 15 k-points, bands at 22 k-points) on 16 vCPUs (AMD EPYC), summing to 9.5 min.", "r²SCAN single point with band energies (16 atoms, 54 k-points, bands at 1 k-point, spin-polarised): 8 s on 4 vCPUs (AMD EPYC).", "HSE06 single point with band energies (16 atoms, 54 k-points, bands at 5 k-points, spin-polarised): 23 s on 16 vCPUs (AMD EPYC).", "HSE06 single point, 3 runs (spin-polarised, cell with vacuum): from 3.6 min (48 atoms, 12 k-points) to 9.5 min (80 atoms, 6 k-points) on 16 vCPUs (AMD EPYC), summing to 19 min.", "Together these used 21 vCPU-hours.", "These runs were for 4 cuts of its faces together."]}}